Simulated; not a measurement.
{"formula": "BaAuSb2", "space_group": "Cmcm", "property": "electric field gradients and quadrupole couplings", "method": {"name": "r²SCAN+rVV10", "program": "dft", "known_error": "These runs use's own PAW data, which differ from the ground state's."}, "notes": ["The gradients are for atoms at rest. Vzz is the tensor's principal value of largest size. A coupling is the size of eQVzz/h, for the isotope's tabulated quadrupole moment Q (Stone, IAEA, INDC(NDS)-0833, 2021). A site's number counts its element's sites in the structure's order.", "Spin–orbit coupling is left out, which can move the gradients at and beside Au and Sb. In our tests it moved some heavy elements' by next to nothing, and Bi's in Bi₂Se₃ by over half."], "caution": "Some of these results are doubtful; see the notes after them.", "values": {"sites": {"Ba": {"Vzz_1e21_V_per_m2": 2.08, "asymmetry": 0.2, "isotope": "137Ba", "quadrupole_coupling_size_MHz": 11.9, "highest_NQR_line_MHz": 5.98}, "Au": {"Vzz_1e21_V_per_m2": 6.5, "asymmetry": 0.17, "Vzz_axis": "along c", "isotope": "197Au", "quadrupole_coupling_size_MHz": 85.9, "highest_NQR_line_MHz": 43.2}, "Sb1": {"Vzz_1e21_V_per_m2": 36.8, "asymmetry": 0.61, "isotope": "121Sb", "quadrupole_coupling_size_MHz": 483, "highest_NQR_line_MHz": 136}, "Sb2": {"Vzz_1e21_V_per_m2": -26.4, "asymmetry": 0.36, "isotope": "121Sb", "quadrupole_coupling_size_MHz": 346, "highest_NQR_line_MHz": 101}}}, "structure": {"cell": {"a": 4.93, "b": 18.58, "c": 5.197}, "sites": [["Ba", "4c", 0, 0.1059, 0.25], ["Au", "4c", 0, 0.3168, 0.25], ["Sb", "4c", 0, 0.4646, 0.25], ["Sb", "4c", 0, 0.7477, 0.25]], "relaxed_in": "r²SCAN+rVV10", "starting_structure": "a calculated one from the Alexandria database"}, "ground_state": {"method": "r²SCAN+rVV10", "program": "dft", "energy_above_hull_meV_per_atom": 54, "magnetic_order": "none"}, "notes_on_the_results": {"notes": ["By Löwdin's projections in the DFT code, Au's d orbitals hold 9.64 electrons, and dxy + dx²−y² − (dxz + dyz)/2 − dz² is +0.01, with z along the axis of Vzz. These counts move charge from anions to cations, so they compare only between sites with like neighbours, and to about 0.03 electron. A positive imbalance makes Vzz more positive, but uneven p orbitals, which aren't counted, often outweigh it.", "The gradient at Au is less sure than the known error says. Those of linear gold(I) were 11 to 38% too small, and those of square-planar gold(III) up to 1.9 mm/s off, most of all where the measured one is near zero.", "At Ba, Sb1 and Sb2, a coarser mesh of k-points may change the gradient by up to a quarter, or by 0.04 × 10²¹ V/m² where it is small."]}, "run_times": {"this_property": ["r²SCAN+rVV10 single point with electric field gradients (8 atoms, 1,728 k-points): 84 s on 4 vCPUs (Intel Xeon).", "r²SCAN+rVV10 single point with electric field gradients on a coarser k-mesh as a check (8 atoms, 900 k-points): 2.2 min on 4 vCPUs (Intel Xeon).", "r²SCAN+rVV10 single point (8 atoms, 400 k-points): 14 s on 16 vCPUs (AMD EPYC).", "Together these used 18 vCPU-minutes."]}}